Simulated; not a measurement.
{"formula": "Rb3Al2(PO4)3", "space_group": "Cmc2_1", "property": "relaxed structure and formation energy", "method": {"name": "r²SCAN", "program": "dft", "known_error": "On oxides and halides in our tests, it missed measured formation enthalpies by 0.07 eV per atom and volumes by 1% on average. Its competing phases and elements may have used any of our builds. Put on one zero, their energies agreed within 0.13 meV per atom in nine of ten, but about one magnetic run in fifty ended in another state."}, "notes": ["A learned potential took the relaxation's first steps, and DFT finished it. No distortion of lower symmetry was looked for, except any that an order of spins or orbitals brings, so the crystal may be unstable against one.", "The hull is built from a list of measured and predicted phases of these elements, in the same method. Most of those were relaxed by a learned potential and then loosely by DFT, which in a few left the potential's cell as it was.", "A label such as Rb1 counts that element's sites, in the structure's order.", "The formation energy is relative to bcc Rb, fcc Al, black P (measured enthalpies usually start from red P or else from white P, which lies higher) and O₂ molecules.", "A real form can lie above another if it is made at high pressure or temperature. DFT can also misrank two forms, as r²SCAN puts rutile above anatase, and hcp Co above bcc.", "The gap in r²SCAN is typically 20 to 30% too narrow, by our tests."], "structure": {"cell": {"a": 17.154, "b": 8.56, "c": 8.904}, "sites": [["Rb", "4a", 0, 0.1457, 0], ["Rb", "8b", 0.1137, 0.4482, 0.307], ["Al", "8b", 0.1675, 0.1565, 0.6539], ["P", "4a", 0, 0.2704, 0.5912], ["P", "8b", 0.2053, 0.1687, 0.9912], ["O", "4a", 0, 0.1938, 0.4387], ["O", "4a", 0, 0.4468, 0.5887], ["O", "8b", 0.0713, 0.2108, 0.6893], ["O", "8b", 0.1541, 0.3068, 0.0186], ["O", "8b", 0.1688, 0.0195, 0.059], ["O", "8b", 0.2111, 0.3115, 0.5561], ["O", "8b", 0.2181, 0.1332, 0.8221]], "relaxed_in": "r²SCAN", "before_relaxation": {"source": "a measured one from the Crystallography Open Database", "space_group": "Cmc2_1", "cell": {"a": 17.164, "b": 8.627, "c": 8.814}, "sites": [["Rb", "4a", 0, 0.1447, 0], ["Rb", "8b", 0.1151, 0.4536, 0.2926], ["Al", "8b", 0.1673, 0.1527, 0.6381], ["P", "4a", 0, 0.2651, 0.5717], ["P", "8b", 0.2053, 0.1707, 0.9785], ["O", "4a", 0, 0.1965, 0.4165], ["O", "4a", 0, 0.4399, 0.573], ["O", "8b", 0.0706, 0.2031, 0.6688], ["O", "8b", 0.1522, 0.3038, 0.0067], ["O", "8b", 0.1719, 0.023, 0.0484], ["O", "8b", 0.2111, 0.3051, 0.5394], ["O", "8b", 0.2159, 0.1367, 0.8085]]}}, "values": {"formation_energy_eV_per_atom": -2.72, "energy_above_hull_meV_per_atom": 6, "cohesive_energy_eV_per_atom": 5.4, "band_gap_eV": 5.19, "gap_is_direct": true, "least_direct_gap_eV": 5.19, "density_g_per_cm3": 3.02, "volume_Å3_per_atom": 16.34, "magnetic_order": "none", "dimensions_of_bonding": 3, "is_polar": true, "nearest_neighbours_Å": {"P–O": 1.49, "Al–O": 1.73, "Rb–O": 2.9}, "neighbours": {"Rb1": "8 O (7 at 2.96 to 3.13 and 1 at 3.58 Å) [2 more O at 3.69 Å]", "Rb2": "9 O at 2.90 to 3.47 Å [2 more O at 4.01 to 4.03 Å]", "Al": "4 O (1 at 1.73, 2 at 1.74 and 1 at 1.75 Å) [AlO₄ tetrahedron, angles 107 to 114°]", "P1 and P2": "4 O at 1.49 to 1.59 Å", "O1 and O4": "1 P at 1.49 to 1.51 Å and 3 Rb at 2.90 to 3.15 Å", "O2": "1 P at 1.51 Å and 5 Rb (2 at 2.90, 2 at 3.18 and 1 at 3.58 Å)", "O3": "1 P at 1.59 Å, 1 Al at 1.74 Å (P–O–Al 136°) and 2 Rb at 3.08 and 3.19 Å", "O5 and O7": "1 P at 1.54 to 1.55 Å, 1 Al at 1.73 to 1.74 Å (P–O–Al 138 to 157°) and 1 Rb at 2.97 to 3.13 Å", "O6": "1 P at 1.56 Å, 1 Al at 1.75 Å (P–O–Al 131°) and 2 Rb at 3.01 and 3.47 Å"}, "shortest_distances_of_other_pairs_Å": {"Rb–P": 3.53, "Rb–Al": 3.76, "Rb–Rb": 3.9}, "lowest_mixture_of_other_formulas": [{"formula": "RbAlP2O7", "space_group": "P-1", "share_of_atoms": 0.471, "formation_energy_eV_per_atom": -2.712, "structure_is_by_analogy": true}, {"formula": "Rb5P3O10", "space_group": "C2/c", "share_of_atoms": 0.386, "formation_energy_eV_per_atom": -2.433, "structure_is_by_analogy": true}, {"formula": "Al2O3", "space_group": "R-3c", "share_of_atoms": 0.143, "formation_energy_eV_per_atom": -3.308, "structure_is_from": "the Materials Project"}], "energy_above_that_mixture_meV_per_atom": -30}, "measured": ["Measured at an unlisted temperature: a = 17.164 Å, b = 8.627 Å and c = 8.814 Å (Inorganic Chemistry, 2000; COD 4320994). The relaxed volume is 0.2% larger. In the measured cell, the relaxed fractional coordinates put every atom within 0.13 Å of its measured place."], "notes_on_the_results": {"notes": ["Through its 4 O, Al shares corners with 4 P. Through its 4 O, P1 shares corners with 2 Al. Through its 4 O, P2 shares corners with 3 Al. That count leaves out Rb.", "The crystal lies 6 meV per atom above another structure of this formula, one built by analogy with a form of Tl₃Al₂P₃O₁₂, in space group Pnma. That structure has a formation energy of −2.726 eV per atom and 14.3 Å³ per atom, and is listed with 80 atoms in its primitive cell. On its own mesh of k-points, that structure's gap is 5.4 eV in r²SCAN.", "The relaxed crystal is itself among the listed phases, one from the Materials Project, and the Materials Project or the COD lists a sample in its space group.", "No moments survive from a start with parallel spins.", "The band gap is direct, at Γ. The valence bands are as high at the zone-boundary point k = (1, 0, 0), to within 0.01 eV. Here k is in the reciprocal axes of the conventional cell."]}, "run_times": {"relaxation_and_ground_state": ["The learned potential PET-MAD, first guess at the structure, which DFT may not use (40 atoms): 20 s on 4 vCPUs (AMD EPYC).", "r²SCAN single point, 2 runs (40 atoms): 25 s (3×3×3 k-mesh, spin-polarised) and 30 s (72 k-points) on 16 vCPUs (AMD EPYC).", "r²SCAN relaxation (40 atoms, 3×3×3 k-mesh, 6 steps): 25 s on 16 vCPUs (AMD EPYC).", "r²SCAN single point with band energies, 2 runs (40 atoms, 3×3×3 k-mesh): 21 s (bands at 16 k-points) and 49 s (bands at 46 k-points) on 16 vCPUs (AMD EPYC).", "Together these used 41 vCPU-minutes."]}}